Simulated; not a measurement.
{"formula": "LiMgP", "space_group": "Pnma", "property": "relaxed structure and formation energy", "method": {"name": "r²SCAN", "program": "dft", "known_error": "On compounds other than oxides and halides in our tests, it missed measured formation enthalpies by 0.06 eV per atom and volumes by 1.6% on average. Its competing phases and elements may have used any of our builds. Put on one zero, their energies agreed within 0.13 meV per atom in nine of ten, but about one magnetic run in fifty ended in another state."}, "notes": ["A learned potential took the relaxation's first steps, and DFT finished it. No distortion of lower symmetry was looked for, except any that an order of spins or orbitals brings, so the crystal may be unstable against one.", "The hull is built from a list of measured and predicted phases of these elements, in the same method. Most of those were relaxed by a learned potential and then loosely by DFT, which in a few left the potential's cell as it was.", "The formation energy is relative to bcc Li, hcp Mg and black P (measured enthalpies usually start from red P or else from white P, which lies higher).", "The gap in r²SCAN is typically 20 to 30% too narrow, by our tests."], "values": {"formation_energy_eV_per_atom": -0.89, "energy_above_hull_meV_per_atom": 12, "cohesive_energy_eV_per_atom": 3.11, "band_gap_eV": 1.91, "gap_is_direct": true, "least_direct_gap_eV": 1.91, "density_g_per_cm3": 1.91, "volume_Å3_per_atom": 18.06, "magnetic_order": "none", "dimensions_of_bonding": 3, "is_polar": false, "nearest_neighbours_Å": {"Mg–P": 2.55, "Li–P": 2.6}, "neighbours": {"Li": "4 P (1 at 2.60, 2 at 2.62 and 1 at 2.68 Å) [LiP₄ tetrahedron, angles 107 to 114°]", "Mg": "4 P (1 at 2.55, 2 at 2.58 and 1 at 2.60 Å) [MgP₄ tetrahedron, angles 105 to 112°]", "P": "4 Mg (1 at 2.55, 2 at 2.58 and 1 at 2.60 Å) and 4 Li (1 at 2.60, 2 at 2.62 and 1 at 2.68 Å) [PMg₄Li₄ cube]"}, "shortest_distances_of_other_pairs_Å": {"Li–Li": 2.86, "Li–Mg": 3.01, "Mg–Mg": 3.15}, "lowest_mixture_of_other_formulas": [{"formula": "Mg3P2", "space_group": "Ia-3", "share_of_atoms": 0.556, "formation_energy_eV_per_atom": -0.824, "structure_is_from": "the Materials Project"}, {"formula": "Li3P", "space_group": "P6_3/mmc", "share_of_atoms": 0.444, "formation_energy_eV_per_atom": -0.799, "structure_is_from": "the Materials Project"}], "energy_above_that_mixture_meV_per_atom": -77}, "measured": ["Measured on LiMgP (cubic MgAgAs type (C1b, half-Heusler), F-43m): band gap 2.3 eV (powder, 300 K, UV-Vis diffuse reflectance).", "Measured on LiMgP (F-43m): optical gap 2.43 eV (taken as a direct gap, at an unstated temperature)."], "structure": {"cell": {"a": 8.509, "b": 4.235, "c": 6.014}, "sites": [["Li", "4c", 0.1125, 0.25, 0.0094], ["Mg", "4c", 0.1366, 0.25, 0.5092], ["P", "4c", 0.3763, 0.25, 0.7647]], "relaxed_in": "r²SCAN", "before_relaxation": {"source": "a calculated one from the Alexandria database", "space_group": "Pnma", "cell": {"a": 8.543, "b": 4.249, "c": 6.038}, "sites": [["Li", "4c", 0.1128, 0.25, 0.0087], ["Mg", "4c", 0.1366, 0.25, 0.5086], ["P", "4c", 0.3766, 0.25, 0.7637]]}}, "notes_on_the_results": {"notes": ["Through its 4 P, Li shares edges with 2 Li and 4 Mg, and corners with 8 Li (Li–P–Li 108 to 174°) and 8 Mg. Through its 4 P, Mg shares edges with 4 Li and 2 Mg, and corners with 8 Li and 8 Mg (Mg–P–Mg 108 to 175°).", "The crystal lies 12 meV per atom above another structure of this formula, one from the Materials Project in space group F-43m. That structure has a formation energy of −0.901 eV per atom and 17.9 Å³ per atom, and is listed with 3 atoms in its primitive cell. On its own mesh of k-points, that structure's gap is 2.0 eV in r²SCAN.", "No moments survive from a start with parallel spins.", "The band gap is direct, at Γ."]}, "run_times": {"relaxation_and_ground_state": ["The learned potential PET-MAD, first guess at the structure, which DFT may not use (12 atoms): 9 s on 4 vCPUs (AMD EPYC).", "r²SCAN single point, 2 runs (12 atoms): 12 s (54 k-points, spin-polarised) and 12 s (180 k-points) on 4 vCPUs (Intel Xeon).", "r²SCAN relaxation (12 atoms, 54 k-points, 4 steps): 13 s on 4 vCPUs (Intel Xeon).", "r²SCAN single point with band energies, 3 runs (12 atoms, 54 k-points): from 7 s (bands at 6 k-points) to 13 s (bands at 70 k-points) on 4 vCPUs (Intel Xeon), summing to 29 s.", "Together these used 5.0 vCPU-minutes."]}}